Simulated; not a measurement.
{"material": "amorphous SiO₂/largely crystalline HfO₂ with an oxide layer of 50% Sc and 50% Sr", "family": "dipole layers between amorphous silica and largely crystalline hafnia", "design": {"dopant": "Sr", "codopant": "Sc", "share": 50}, "added_cations_1e14_per_cm2": {"Sc": 3.63, "Sr": 3.63}, "method": "Learned potentials made this structure. NEP89 quenched the two films, and PET-MAD relaxed them, and then, with every mass set to 25 u, melted the middle of the stack at 5000 K, held it at 3200 K for 4.5 ps, cooled it to 1400 K in 9 ps and then to 100 K, and relaxed it. r²SCAN at 500 eV (PAW, Γ point, dipole correction) then relaxed it for up to 12 steps, towards 0.12 eV/Å. Atoms tagged 0 stayed where the potentials put them, and those tagged 2 moved as one body. The undoped stacks' and crystalline oxides' values were calculated beforehand in the DFT code, with the same PAW files. A threshold shift is the vacuum step of a blank, which is the same stack with a layer of HfO₂, less this stack's.", "check_against_measurements": "This method missed its check: for six elements, differences between mean shifts were 0.32 V off, where 0.25 was allowed and predicting no change gives 0.44. That supports a large change's direction, and not its size. The other quantities are unchecked. Measured with Sc alone, in other stacks: −0.05 V for a whole film of its oxide, with fixed charge taken out (Adachi et al., ECS Transactions 11(4), 157, 2007). Measured with Sr alone, in other stacks: the most negative of five caps of unknown dose (Kirsch et al., Applied Physics Letters, 2008), whose shifts were 0.25 to 0.6 V in size (Sivasubramani et al., VLSI Symposium 2007).", "limits": "There is no silicon channel, gate metal or fixed charge, and the layer was put at the interface by hand. The potentials have no explicit long-range electrostatics. PET-MAD's energies favour large dipoles more than r²SCAN's do, so it probably exaggerates differences between layers. The slab's free faces can set its gap. The melt's height is fixed by an assumed volume for each oxide, which the added thickness mostly repeats.", "note": "This is one small glass. Its step scatters from glass to glass by 0.6 to 1.2 V, depending on the layer, so only the mean of many is a prediction. A state's shares are as the DFT code divides it among the atoms, and another division would give other shares.", "zero_of_the_shifts": "The blank only adds HfO₂ to HfO₂, which should shift nothing, yet its vacuum step lies 0.26 ± 0.05 V from that of the stack with no layer, for an unknown cause. So the zero of these shifts is unsure by about that much, and those from the blank were mostly more negative than the measured ones.", "threshold_shift_of_all_cells_V": {"mean": -0.715, "standard_error": 0.079, "cells": 128, "mean_from_the_stack_with_no_layer": -0.45}, "r2SCAN": {"vacuum_step_hafnia_less_silica_eV": -3.142, "slab_gap_eV": 3.011, "highest_filled_state_shares": {"O": 0.95, "Si": 0.04, "Hf": 0.0, "Sr": 0.01, "Sc": 0.0}, "lowest_empty_state_shares": {"O": 0.39, "Si": 0.0, "Hf": 0.6, "Sr": 0.0, "Sc": 0.0}, "threshold_shift_V": 2.394, "largest_force_left_eV_per_angstrom": 0.061, "dopants": {"Sc": {"effective_coordination_number": 4.32, "oxygen_bond_angstrom": 2.044, "share_of_its_oxygens_on_Si": 0.44, "share_of_its_oxygens_on_Hf": 0.56}, "Sr": {"effective_coordination_number": 5.27, "oxygen_bond_angstrom": 2.517, "share_of_its_oxygens_on_Si": 0.57, "share_of_its_oxygens_on_Hf": 0.48}}, "Si_O_Si_bridges": 43, "oxygens_on_one_Si": 12, "O_O_bonds": 0}, "structure_from_the_learned_potentials": {"cell_angstrom": [10.5, 10.5, 29.0], "elements": "O Si Si O Si Si O O O O O O O O Si Si O Si O O Si O Si O O O O O O O O O Si Si Si Si O Si O O O O O O O O O Si Si Si O O Si O Si Si Si O O Si O Si O O O O O O O O Si O O O O Hf O Hf Hf O O Hf O O Hf O O O O O O O O O Hf O O O O Hf Hf O Hf Hf Hf O O Hf O Hf O O Hf Hf Hf O Hf O Hf Hf O Hf O O O O O O O O O O O O Hf O O Hf O O Hf Hf O O O O O Sr O Sc O Sc O Sc O Sr Sr O Sr Sc O O", "tags": "001111010100100111101010100001111000001110011111100001000101111000001001212112212111211222221112121212211222212222211212111111122121111222211212111111111111111111", "positions_angstrom": [[3.792, 8.636, 7.722], [7.759, 6.128, 5.989], [9.303, 0.949, 9.293], [6.838, 0.02, 14.465], [0.023, 8.687, 8.961], [1.886, 8.302, 11.497], [2.529, 9.743, 5.793], [3.999, 5.406, 9.93], [0.84, 8.974, 7.596], [9.725, 7.292, 9.096], [9.82, 1.981, 8.125], [0.315, 0.647, 6.105], [1.042, 8.735, 10.214], [5.934, 2.507, 5.699], [5.158, 8.145, 8.464], [5.498, 9.771, 14.016], [9.995, 1.366, 13.074], [3.206, 1.136, 9.136], [5.626, 0.55, 10.512], [5.305, 6.587, 8.081], [10.307, 10.42, 18.902], [7.894, 6.068, 7.6], [3.452, 5.7, 11.436], [7.062, 10.428, 5.653], [6.468, 3.06, 9.91], [6.581, 5.103, 5.541], [7.075, 1.338, 7.851], [5.059, 8.904, 5.416], [7.426, 7.683, 5.58], [5.155, 8.481, 10.017], [4.419, 6.214, 12.614], [10.352, 1.266, 10.52], [7.558, 4.022, 10.681], [0.003, 4.905, 6.128], [1.467, 10.311, 6.878], [2.9, 5.617, 5.922], [6.392, 8.9, 7.721], [5.436, 4.038, 6.006], [2.096, 6.653, 11.492], [1.411, 6.645, 15.757], [9.457, 9.882, 8.961], [0.161, 3.307, 5.975], [8.515, 2.015, 5.802], [6.788, 4.852, 11.797], [1.14, 8.905, 12.854], [8.628, 3.1, 11.628], [2.682, 2.413, 10.057], [10.035, 2.296, 11.719], [6.221, 1.489, 9.265], [7.073, 1.446, 6.233], [10.377, 5.223, 7.727], [4.625, 1.343, 8.43], [3.629, 8.592, 6.086], [8.581, 4.908, 9.757], [6.535, 8.962, 6.082], [9.963, 1.967, 6.505], [4.356, 5.309, 8.346], [2.574, 1.779, 12.751], [9.2, 5.596, 5.407], [2.317, 2.89, 11.545], [3.276, 10.423, 10.194], [4.606, 9.72, 10.968], [0.76, 3.347, 11.741], [1.372, 5.433, 5.454], [4.016, 4.548, 5.335], [2.956, 5.472, 7.548], [5.168, 4.098, 7.622], [2.117, 0.875, 7.952], [3.392, 8.797, 11.835], [3.246, 7.139, 5.515], [9.157, 5.873, 8.58], [7.874, 1.083, 9.993], [4.327, 7.382, 23.665], [8.016, 7.863, 16.352], [0.829, 10.197, 23.62], [8.09, 2.444, 18.173], [6.871, 5.363, 14.835], [0.829, 3.577, 22.13], [4.329, 8.828, 22.143], [5.494, 8.256, 14.647], [6.081, 4.992, 21.648], [8.151, 7.766, 18.382], [6.4, 1.252, 18.369], [6.211, 3.756, 17.922], [4.328, 3.576, 22.132], [4.08, 10.496, 14.362], [0.864, 4.154, 19.94], [6.081, 10.242, 21.658], [0.828, 4.942, 23.605], [7.826, 10.196, 23.619], [7.831, 4.943, 23.605], [2.579, 4.991, 21.649], [7.868, 3.718, 20.0], [9.837, 9.327, 17.769], [2.746, 4.868, 19.564], [7.826, 2.138, 23.661], [5.678, 8.989, 17.868], [7.826, 7.383, 23.663], [6.359, 6.559, 17.923], [6.078, 6.238, 23.235], [6.322, 6.912, 15.847], [4.326, 2.136, 23.663], [0.829, 8.83, 22.145], [9.542, 5.052, 19.513], [6.238, 5.116, 19.48], [2.579, 2.462, 21.848], [9.579, 7.716, 21.853], [7.828, 8.83, 22.144], [9.577, 10.242, 21.663], [4.268, 7.555, 18.19], [6.078, 7.715, 21.852], [2.578, 10.243, 21.661], [9.578, 6.237, 23.235], [9.577, 0.995, 23.244], [2.578, 6.238, 23.235], [2.966, 3.746, 17.861], [5.952, 10.137, 19.451], [0.828, 2.139, 23.66], [2.627, 10.11, 19.525], [6.078, 0.991, 23.242], [4.219, 6.593, 16.384], [1.658, 1.838, 16.649], [7.891, 6.283, 19.813], [4.069, 0.951, 19.327], [0.696, 9.459, 19.949], [2.268, 6.268, 18.222], [9.215, 1.059, 19.134], [9.577, 2.463, 21.849], [4.332, 10.194, 23.617], [1.051, 0.532, 15.336], [4.329, 4.942, 23.605], [4.259, 8.932, 20.015], [3.633, 1.752, 16.48], [9.152, 4.174, 17.797], [4.663, 2.488, 18.156], [9.579, 4.991, 21.647], [6.076, 2.463, 21.849], [7.827, 3.578, 22.13], [2.579, 7.717, 21.853], [4.436, 3.647, 19.95], [2.602, 5.041, 16.215], [2.578, 0.993, 23.243], [7.654, 9.09, 19.833], [0.828, 7.383, 23.664], [9.973, 6.784, 18.486], [3.744, 4.211, 14.87], [5.595, 2.684, 13.467], [7.117, 1.144, 12.307], [4.43, 6.167, 19.633], [1.245, 0.348, 13.371], [8.672, 1.974, 16.384], [0.974, 7.633, 17.438], [5.566, 9.656, 12.387], [5.599, 4.69, 13.346], [1.109, 3.591, 15.932], [9.17, 4.064, 15.361], [3.159, 7.754, 14.147], [3.157, 4.184, 11.975], [8.852, 10.256, 15.573], [4.024, 2.105, 14.311], [1.188, 0.804, 18.384], [2.626, 8.845, 17.927]]}, "structure_after_r2SCAN": {"cell_angstrom": [10.5, 10.5, 29.0], "elements": "O Si Si O Si Si O O O O O O O O Si Si O Si O O Si O Si O O O O O O O O O Si Si Si Si O Si O O O O O O O O O Si Si Si O O Si O Si Si Si O O Si O Si O O O O O O O O Si O O O O Hf O Hf Hf O O Hf O O Hf O O O O O O O O O Hf O O O O Hf Hf O Hf Hf Hf O O Hf O Hf O O Hf Hf Hf O Hf O Hf Hf O Hf O O O O O O O O O O O O Hf O O Hf O O Hf Hf O O O O O Sr O Sc O Sc O Sc O Sr Sr O Sr Sc O O", "tags": "001111010100100111101010100001111000001110011111100001000101111000001001212112212111211222221112121212211222212222211212111111122121111222211212111111111111111111", "positions_angstrom": [[3.792, 8.636, 7.722], [7.759, 6.128, 5.989], [9.337, 0.956, 9.303], [6.994, -0.266, 14.368], [0.044, 8.666, 8.962], [1.88, 8.225, 11.506], [2.529, 9.743, 5.793], [4.008, 5.38, 9.938], [0.84, 8.974, 7.596], [9.714, 7.292, 9.109], [9.82, 1.981, 8.125], [0.315, 0.647, 6.105], [1.081, 8.67, 10.205], [5.934, 2.507, 5.699], [5.158, 8.145, 8.464], [5.627, 9.518, 13.946], [10.013, 1.418, 13.093], [3.208, 1.121, 9.127], [5.655, 0.494, 10.489], [5.305, 6.587, 8.081], [10.372, 10.013, 18.759], [7.894, 6.068, 7.6], [3.484, 5.645, 11.447], [7.062, 10.428, 5.653], [6.465, 3.037, 9.903], [6.581, 5.103, 5.541], [7.075, 1.338, 7.851], [5.059, 8.904, 5.416], [7.426, 7.683, 5.58], [5.116, 8.424, 10.022], [4.419, 6.132, 12.664], [10.383, 1.284, 10.547], [7.554, 4.001, 10.662], [0.003, 4.905, 6.128], [1.467, 10.311, 6.878], [2.9, 5.617, 5.922], [6.392, 8.9, 7.721], [5.436, 4.038, 6.006], [2.122, 6.585, 11.517], [1.468, 6.354, 15.665], [9.505, 9.884, 9.022], [0.161, 3.307, 5.975], [8.515, 2.015, 5.802], [6.75, 4.81, 11.77], [1.066, 8.794, 12.841], [8.644, 3.113, 11.643], [2.677, 2.393, 10.049], [10.059, 2.336, 11.723], [6.215, 1.476, 9.25], [7.073, 1.446, 6.233], [10.377, 5.223, 7.727], [4.625, 1.343, 8.43], [3.629, 8.592, 6.086], [8.586, 4.898, 9.762], [6.535, 8.962, 6.082], [9.963, 1.967, 6.505], [4.356, 5.309, 8.346], [2.609, 1.672, 12.714], [9.2, 5.596, 5.407], [2.362, 2.836, 11.552], [3.286, 10.415, 10.197], [4.605, 9.683, 10.948], [0.819, 3.348, 11.778], [1.372, 5.433, 5.454], [4.016, 4.548, 5.335], [2.956, 5.472, 7.548], [5.168, 4.098, 7.622], [2.117, 0.875, 7.952], [3.35, 8.807, 11.866], [3.246, 7.139, 5.515], [9.157, 5.873, 8.58], [7.909, 1.098, 9.986], [4.341, 6.925, 23.557], [8.071, 7.478, 16.301], [0.844, 9.739, 23.512], [8.108, 2.003, 18.03], [6.854, 5.044, 14.776], [0.843, 3.119, 22.022], [4.344, 8.371, 22.035], [5.617, 7.99, 14.546], [6.096, 4.534, 21.541], [8.196, 7.306, 18.308], [6.422, 0.824, 18.285], [6.239, 3.328, 17.809], [4.343, 3.118, 22.025], [4.222, 10.229, 14.368], [0.885, 3.688, 19.841], [6.095, 9.784, 21.551], [0.842, 4.485, 23.498], [7.841, 9.738, 23.512], [7.845, 4.486, 23.498], [2.594, 4.533, 21.542], [7.891, 3.257, 19.892], [9.938, 8.897, 17.642], [2.762, 4.423, 19.444], [7.841, 1.681, 23.553], [5.669, 8.578, 17.748], [7.841, 6.926, 23.556], [6.389, 6.152, 17.848], [6.092, 5.781, 23.128], [6.345, 6.602, 15.761], [4.341, 1.679, 23.556], [0.843, 8.373, 22.038], [9.567, 4.582, 19.391], [6.267, 4.677, 19.366], [2.594, 2.004, 21.74], [9.593, 7.258, 21.746], [7.843, 8.372, 22.036], [9.592, 9.785, 21.556], [4.286, 7.126, 18.109], [6.092, 7.258, 21.745], [2.592, 9.785, 21.553], [9.592, 5.78, 23.128], [9.591, 0.537, 23.137], [2.593, 5.78, 23.128], [2.968, 3.33, 17.744], [5.966, 9.695, 19.327], [0.843, 1.681, 23.552], [2.657, 9.685, 19.414], [6.092, 0.534, 23.134], [4.254, 6.27, 16.276], [1.715, 1.555, 16.579], [7.923, 5.816, 19.724], [4.095, 0.509, 19.214], [0.722, 9.059, 19.836], [2.296, 5.849, 18.132], [9.252, 0.625, 18.987], [9.592, 2.006, 21.742], [4.347, 9.737, 23.509], [1.14, 0.325, 15.197], [4.344, 4.484, 23.498], [4.28, 8.486, 19.919], [3.684, 1.396, 16.387], [9.17, 3.729, 17.673], [4.698, 2.056, 18.054], [9.594, 4.533, 21.54], [6.091, 2.005, 21.741], [7.842, 3.12, 22.023], [2.594, 7.259, 21.745], [4.445, 3.191, 19.844], [2.61, 4.71, 16.1], [2.593, 0.536, 23.135], [7.662, 8.637, 19.727], [0.843, 6.925, 23.556], [10.014, 6.328, 18.418], [3.776, 3.87, 14.812], [5.655, 2.461, 13.389], [7.204, 0.982, 12.257], [4.454, 5.704, 19.529], [1.216, 0.26, 13.22], [8.678, 1.522, 16.258], [0.991, 7.238, 17.362], [5.615, 9.534, 12.32], [5.547, 4.48, 13.265], [1.112, 3.291, 15.852], [9.15, 3.592, 15.153], [3.184, 7.69, 14.172], [3.258, 4.099, 11.981], [8.974, 9.792, 15.432], [4.114, 1.812, 14.245], [1.242, 0.404, 18.259], [2.654, 8.422, 17.836]]}, "run_times": ["melt and quench of 2 cells with the learned potential PET-MAD, 64 runs (162 atoms): 1,805 to 4,701 s each on 4 vCPUs (AMD EPYC, Intel Xeon).", "r²SCAN relaxation, 128 runs (162 atoms): 118 to 1,779 s each on 16 vCPUs (AMD EPYC, Intel Xeon).", "HSE06 single point, 4 runs (162 atoms): 430 to 992 s each on 16 vCPUs (AMD EPYC, Intel Xeon)."]}